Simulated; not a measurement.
{"formula": "KLiPuS3", "space_group": "Cmcm", "property": "Bader charges", "method": {"name": "r²SCAN, with Bader's analysis of the density", "program": "our DFT code", "known_error": "In our tests on over 100 crystals, our DFT code's and VASP's mean charges of an element differed by 0.01 e in the median, and by about 0.3 e at most, in perchlorates, where our DFT code's match a calculation with all the electrons."}, "notes": ["Sites are numbered by element in the order of the structure's list, and are given only where an element's atoms differ by 0.05 e or more.", "A Bader charge is not an oxidation state: in a salt it's usually smaller, and in an alloy it also counts how the atoms share the space.", "Our own script averages the atoms' charges, and gives any maximum of the density on a bond between two like atoms of a non-metal or metalloid to those atoms.", "The values leave out spin–orbit coupling.", "The remaining notes are on the crystal's structure and ground state.", "A partly filled 5f shell has several states in r²SCAN, and a calculation can end in one that is up to 0.1 eV per atom above the lowest, with another gap and another ranking of the magnetic orders.", "r²SCAN puts the filled 5f levels of plutonium too high and the empty ones too low, so the real gap may be much wider than r²SCAN's.", "r²SCAN can choose the wrong magnetic order, or give one to a crystal that really has none."], "caution": "The crystal's structure or ground state is in some doubt; see the notes after the results.", "structure": {"cell": {"a": 4.088, "b": 13.666, "c": 10.455}, "sites": [["K", "4c", 0, 0.261, 0.25], ["Li", "4c", 0, 0.5364, 0.25], ["Pu", "4a", 0, 0, 0], ["S", "4c", 0, 0.9439, 0.25], ["S", "8f", 0, 0.3777, 0.5528]], "relaxed_in": "r²SCAN", "starting_structure": "a calculated one from the Open Quantum Materials Database"}, "values": {"mean_charges_e": {"K": 0.84, "Li": 0.87, "Pu": 1.96, "S": -1.22}, "charges_of_unlike_sites_e": {"S1": -1.29, "S2": -1.19}, "mean_basin_volumes_Å3": {"K": 22.0, "Li": 3.3, "Pu": 19.0, "S": 33.9}}, "ground_state": {"method": "r²SCAN", "program": "our DFT code", "energy_above_hull_meV_per_atom": null, "magnetic_order": "ferromagnetic", "kind_of_order_is_decided_in_this_method": false}, "notes_on_the_results": {"notes": ["The remaining notes are on the crystal's structure and ground state.", "The ground state's moments on plutonium are the spins alone, without the orbital moments that spin–orbit coupling brings. The real moments on plutonium, and their order, may be quite different, or they may vanish.", "The magnetic order is undecided, since the lowest states are too close to rank with confidence.", "An order of the f orbitals shifts atoms by up to 0.03 Å, which is averaged out in the structure that is given.", "The gap can differ in other magnetic orders that lie close in energy.", "The f electrons can settle in several states here, and a plain start needn't reach the lowest. So after a first relaxation and search of the magnetic orders, our DFT code searched for it, on coarse settings and with no symmetry imposed. The r²SCAN structure and order were then found again, starting from that search's orbitals, which have less symmetry than the structure that is given, as the final ones may. A lower state may still exist, as in a larger cell. The crystal isn't compared with competing phases, since their orbitals weren't searched in that way. The ground state wasn't run with spin–orbit coupling."]}, "run_times": {"this_property": ["Our DFT code, r²SCAN single point with Bader charges (12 atoms, 144 k-points, spin-polarised): 2.0 min on 4 vCPUs (Intel Xeon)."]}}